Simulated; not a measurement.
{"formula": "SrTm2O4", "space_group": "Pnma", "property": "infrared spectrum", "method": {"name": "r²SCAN, from the harmonic vibrations at Γ and the Born charges", "program": "our DFT code", "known_error": "In our tests of r²SCAN on 200 measured infrared and Raman lines of 41 crystals, half of the frequencies were within 1.6% and nine in ten within 7%, soft ones worst, but no intensity was compared with a measurement; none of those tests used our PAW files with 4f in the core."}, "notes": ["By symmetry, the optical modes are 14Ag + 7B1g + 14B2g + 7B3g, seen in Raman spectra alone; 13B1u + 6B2u + 13B3u, seen in infrared spectra alone; and 7Au, seen in neither.", "Only a few kinds of bond are examined in naming a mode's motion, so it may also stretch others.", "The lines are at their harmonic, transverse frequencies. Stability away from Γ wasn't calculated. Intensities are areas, averaged over directions and for a mole of the formula as it's written. A relative one has the largest as 100, and is null where symmetry forbids the line. Brackets give the direction of the field that is absorbed. Only the main shares of the kinetic energy are given.", "The remaining notes are on the crystal's structure and ground state.", "Tm is calculated as trivalent, with its 4f electrons held in the core, so their moment and levels are left out. Its PAW file is pslibrary's, regenerated with an added f projector that was set by agreement with VASP.", "Tm's empty 4f level may really lie below the conduction band, and narrow the gap.", "The gap in r²SCAN is usually too narrow, unless a real 4f level lies inside it."], "values": {"infrared_active_lines": 32, "strongest_line_cm-1": 268, "its_intensity_km_per_mol": 1784, "total_intensity_km_per_mol": 5226, "highest_polar_longitudinal_frequency_cm-1": 630, "lines": [{"frequency_cm-1": 60, "symmetry": "Au", "relative_intensity": null, "raman_active": false, "kinetic_energy": "Tm 85%"}, {"frequency_cm-1": 68, "symmetry": "Ag", "relative_intensity": null, "raman_active": true, "kinetic_energy": "Tm 80%"}, {"frequency_cm-1": 70, "symmetry": "B3u (∥ a)", "relative_intensity": 0, "raman_active": false, "kinetic_energy": "Tm 80%, O 17%"}, {"frequency_cm-1": 73, "symmetry": "Au", "relative_intensity": null, "raman_active": false, "kinetic_energy": "Tm 87%"}, {"frequency_cm-1": 76, "symmetry": "B1u (∥ c)", "relative_intensity": 0, "raman_active": false, "kinetic_energy": "Tm 66%, Sr 26%"}, {"frequency_cm-1": 78, "symmetry": "B2u (∥ b)", "relative_intensity": 0, "raman_active": false, "kinetic_energy": "Tm 78%, Sr 19%"}, {"frequency_cm-1": 79, "symmetry": "B1g", "relative_intensity": null, "raman_active": true, "kinetic_energy": "Tm 71%, Sr 24%"}, {"frequency_cm-1": 84, "symmetry": "B1g", "relative_intensity": null, "raman_active": true, "kinetic_energy": "Tm 53%, Sr 45%"}, {"frequency_cm-1": 87, "symmetry": "B3g", "relative_intensity": null, "raman_active": true, "kinetic_energy": "Tm 91%"}, {"frequency_cm-1": 90, "symmetry": "B3u (∥ a)", "relative_intensity": 0, "raman_active": false, "kinetic_energy": "Tm 65%, Sr 26%"}, {"frequency_cm-1": 93, "symmetry": "B3g", "relative_intensity": null, "raman_active": true, "kinetic_energy": "Sr 93%"}, {"frequency_cm-1": 94, "symmetry": "Au", "relative_intensity": null, "raman_active": false, "kinetic_energy": "Sr 85%"}, {"frequency_cm-1": 97, "symmetry": "B2g", "relative_intensity": null, "raman_active": true, "kinetic_energy": "Tm 74%, Sr 24%"}, {"frequency_cm-1": 99, "symmetry": "B3g", "relative_intensity": null, "raman_active": true, "kinetic_energy": "Tm 97%"}, {"frequency_cm-1": 101, "symmetry": "B2u (∥ b)", "relative_intensity": 0, "raman_active": false, "kinetic_energy": "Sr 60%, Tm 38%"}, {"frequency_cm-1": 104, "symmetry": "B1u (∥ c)", "relative_intensity": 0, "raman_active": false, "kinetic_energy": "Tm 83%"}, {"frequency_cm-1": 110, "symmetry": "B1g", "relative_intensity": null, "raman_active": true, "kinetic_energy": "Tm 69%, Sr 30%"}, {"frequency_cm-1": 112, "symmetry": "Ag", "relative_intensity": null, "raman_active": true, "kinetic_energy": "Sr 68%, Tm 30%"}, {"frequency_cm-1": 114, "symmetry": "B2g", "relative_intensity": null, "raman_active": true, "kinetic_energy": "Tm 80%, Sr 16%"}, {"frequency_cm-1": 128, "symmetry": "Ag", "relative_intensity": null, "raman_active": true, "kinetic_energy": "Sr 51%, Tm 46%"}, {"frequency_cm-1": 129, "symmetry": "B1u (∥ c)", "relative_intensity": 1, "raman_active": false, "kinetic_energy": "Tm 83%"}, {"frequency_cm-1": 137, "symmetry": "B3u (∥ a)", "relative_intensity": 0, "raman_active": false, "kinetic_energy": "Tm 60%, Sr 31%"}, {"frequency_cm-1": 148, "symmetry": "B2g", "relative_intensity": null, "raman_active": true, "kinetic_energy": "Sr 56%, Tm 25%, O 19%"}, {"frequency_cm-1": 156, "symmetry": "Ag", "relative_intensity": null, "raman_active": true, "kinetic_energy": "Tm 85%"}, {"frequency_cm-1": 158, "symmetry": "B3u (∥ a)", "relative_intensity": 10, "raman_active": false, "kinetic_energy": "Sr 53%, Tm 26%, O 21%"}, {"frequency_cm-1": 169, "symmetry": "B2g", "relative_intensity": null, "raman_active": true, "kinetic_energy": "Tm 76%, O 18%"}, {"frequency_cm-1": 170, "symmetry": "B1u (∥ c)", "relative_intensity": 5, "raman_active": false, "kinetic_energy": "Sr 78%, Tm 17%"}, {"frequency_cm-1": 172, "symmetry": "Ag", "relative_intensity": null, "raman_active": true, "kinetic_energy": "Tm 58%, O 25%, Sr 17%"}, {"frequency_cm-1": 187, "symmetry": "B2g", "relative_intensity": null, "raman_active": true, "kinetic_energy": "Sr 71%, Tm 24%"}, {"frequency_cm-1": 189, "symmetry": "B3u (∥ a)", "relative_intensity": 0, "raman_active": false, "kinetic_energy": "Sr 50%, Tm 41%"}, {"frequency_cm-1": 195, "symmetry": "B2g", "relative_intensity": null, "raman_active": true, "kinetic_energy": "Tm 87%"}, {"frequency_cm-1": 197, "symmetry": "B1u (∥ c)", "relative_intensity": 0, "raman_active": false, "kinetic_energy": "Sr 59%, Tm 30%"}, {"frequency_cm-1": 201, "symmetry": "Ag", "relative_intensity": null, "raman_active": true, "kinetic_energy": "Tm 45%, Sr 28%, O 26%"}, {"frequency_cm-1": 215, "symmetry": "B2g", "relative_intensity": null, "raman_active": true, "kinetic_energy": "O 71%"}, {"frequency_cm-1": 223, "symmetry": "B1u (∥ c)", "relative_intensity": 0, "raman_active": false, "kinetic_energy": "O 93%"}, {"frequency_cm-1": 237, "symmetry": "B3u (∥ a)", "relative_intensity": 10, "raman_active": false, "kinetic_energy": "O 64%, Tm 21%"}, {"frequency_cm-1": 248, "symmetry": "Ag", "relative_intensity": null, "raman_active": true, "kinetic_energy": "O 56%, Tm 30%"}, {"frequency_cm-1": 268, "symmetry": "B2u (∥ b)", "relative_intensity": 100, "raman_active": false, "kinetic_energy": "O 88%", "motion": "stretches Tm–O"}, {"frequency_cm-1": 279, "symmetry": "Au", "relative_intensity": null, "raman_active": false, "kinetic_energy": "O 94%", "motion": "stretches Tm–O"}, {"frequency_cm-1": 280, "symmetry": "B3u (∥ a)", "relative_intensity": 6, "raman_active": false, "kinetic_energy": "O 88%"}, {"frequency_cm-1": 283, "symmetry": "B1u (∥ c)", "relative_intensity": 71, "raman_active": false, "kinetic_energy": "O 81%, Tm 19%", "motion": "stretches Tm–O"}, {"frequency_cm-1": 289, "symmetry": "Au", "relative_intensity": null, "raman_active": false, "kinetic_energy": "O 94%", "motion": "stretches Tm–O"}, {"frequency_cm-1": 298, "symmetry": "B2u (∥ b)", "relative_intensity": 0, "raman_active": false, "kinetic_energy": "O 97%", "motion": "stretches Tm–O"}, {"frequency_cm-1": 298, "symmetry": "B3u (∥ a)", "relative_intensity": 51, "raman_active": false, "kinetic_energy": "O 90%", "motion": "stretches Tm–O"}, {"frequency_cm-1": 300, "symmetry": "B1u (∥ c)", "relative_intensity": 3, "raman_active": false, "kinetic_energy": "O 89%", "motion": "stretches Tm–O"}, {"frequency_cm-1": 303, "symmetry": "B1g", "relative_intensity": null, "raman_active": true, "kinetic_energy": "O 96%", "motion": "stretches Tm–O"}, {"frequency_cm-1": 303, "symmetry": "Ag", "relative_intensity": null, "raman_active": true, "kinetic_energy": "O 76%, Tm 20%"}, {"frequency_cm-1": 312, "symmetry": "B3g", "relative_intensity": null, "raman_active": true, "kinetic_energy": "O 97%", "motion": "stretches Tm–O"}, {"frequency_cm-1": 336, "symmetry": "B3g", "relative_intensity": null, "raman_active": true, "kinetic_energy": "O 99%", "motion": "stretches Tm–O"}, {"frequency_cm-1": 337, "symmetry": "B2g", "relative_intensity": null, "raman_active": true, "kinetic_energy": "O 96%", "motion": "stretches Tm–O"}, {"frequency_cm-1": 341, "symmetry": "B1g", "relative_intensity": null, "raman_active": true, "kinetic_energy": "O 99%", "motion": "stretches Tm–O"}, {"frequency_cm-1": 349, "symmetry": "Ag", "relative_intensity": null, "raman_active": true, "kinetic_energy": "O 99%", "motion": "stretches Tm–O"}, {"frequency_cm-1": 356, "symmetry": "Au", "relative_intensity": null, "raman_active": false, "kinetic_energy": "O 100%", "motion": "stretches Tm–O"}, {"frequency_cm-1": 358, "symmetry": "B2u (∥ b)", "relative_intensity": 0, "raman_active": false, "kinetic_energy": "O 100%", "motion": "stretches Tm–O"}, {"frequency_cm-1": 362, "symmetry": "B3u (∥ a)", "relative_intensity": 0, "raman_active": false, "kinetic_energy": "O 94%", "motion": "stretches Tm–O"}, {"frequency_cm-1": 363, "symmetry": "B2g", "relative_intensity": null, "raman_active": true, "kinetic_energy": "O 97%", "motion": "stretches Tm–O"}, {"frequency_cm-1": 384, "symmetry": "B3g", "relative_intensity": null, "raman_active": true, "kinetic_energy": "O 100%", "motion": "stretches Tm–O"}, {"frequency_cm-1": 385, "symmetry": "B1u (∥ c)", "relative_intensity": 0, "raman_active": false, "kinetic_energy": "O 94%", "motion": "stretches Tm–O"}, {"frequency_cm-1": 386, "symmetry": "B1g", "relative_intensity": null, "raman_active": true, "kinetic_energy": "O 100%", "motion": "stretches Tm–O"}, {"frequency_cm-1": 394, "symmetry": "Ag", "relative_intensity": null, "raman_active": true, "kinetic_energy": "O 97%", "motion": "stretches Tm–O"}, {"frequency_cm-1": 402, "symmetry": "B2g", "relative_intensity": null, "raman_active": true, "kinetic_energy": "O 96%"}, {"frequency_cm-1": 418, "symmetry": "B1u (∥ c)", "relative_intensity": 14, "raman_active": false, "kinetic_energy": "O 99%", "motion": "stretches Tm–O"}, {"frequency_cm-1": 427, "symmetry": "B3g", "relative_intensity": null, "raman_active": true, "kinetic_energy": "O 98%", "motion": "stretches Tm–O"}, {"frequency_cm-1": 427, "symmetry": "B1g", "relative_intensity": null, "raman_active": true, "kinetic_energy": "O 98%", "motion": "stretches Tm–O"}, {"frequency_cm-1": 429, "symmetry": "Au", "relative_intensity": null, "raman_active": false, "kinetic_energy": "O 98%", "motion": "stretches Tm–O"}, {"frequency_cm-1": 429, "symmetry": "B2u (∥ b)", "relative_intensity": 5, "raman_active": false, "kinetic_energy": "O 98%", "motion": "stretches Tm–O"}, {"frequency_cm-1": 432, "symmetry": "Ag", "relative_intensity": null, "raman_active": true, "kinetic_energy": "O 98%", "motion": "stretches Tm–O"}, {"frequency_cm-1": 451, "symmetry": "Ag", "relative_intensity": null, "raman_active": true, "kinetic_energy": "O 99%", "motion": "stretches Tm–O"}, {"frequency_cm-1": 453, "symmetry": "B2g", "relative_intensity": null, "raman_active": true, "kinetic_energy": "O 99%", "motion": "stretches Tm–O"}, {"frequency_cm-1": 453, "symmetry": "B3u (∥ a)", "relative_intensity": 10, "raman_active": false, "kinetic_energy": "O 98%", "motion": "stretches Tm–O"}, {"frequency_cm-1": 486, "symmetry": "B3u (∥ a)", "relative_intensity": 1, "raman_active": false, "kinetic_energy": "O 95%", "motion": "stretches Tm–O"}, {"frequency_cm-1": 487, "symmetry": "B1u (∥ c)", "relative_intensity": 0, "raman_active": false, "kinetic_energy": "O 94%"}, {"frequency_cm-1": 496, "symmetry": "B2g", "relative_intensity": null, "raman_active": true, "kinetic_energy": "O 96%", "motion": "stretches Tm–O"}, {"frequency_cm-1": 502, "symmetry": "Ag", "relative_intensity": null, "raman_active": true, "kinetic_energy": "O 100%", "motion": "stretches Tm–O"}, {"frequency_cm-1": 556, "symmetry": "B3u (∥ a)", "relative_intensity": 0, "raman_active": false, "kinetic_energy": "O 92%", "motion": "stretches Tm–O"}, {"frequency_cm-1": 561, "symmetry": "B1u (∥ c)", "relative_intensity": 0, "raman_active": false, "kinetic_energy": "O 97%", "motion": "stretches Tm–O"}, {"frequency_cm-1": 569, "symmetry": "B2g", "relative_intensity": null, "raman_active": true, "kinetic_energy": "O 96%", "motion": "stretches Tm–O"}, {"frequency_cm-1": 606, "symmetry": "B3u (∥ a)", "relative_intensity": 0, "raman_active": false, "kinetic_energy": "O 100%", "motion": "stretches Tm–O"}, {"frequency_cm-1": 611, "symmetry": "B1u (∥ c)", "relative_intensity": 2, "raman_active": false, "kinetic_energy": "O 97%", "motion": "stretches Tm–O"}, {"frequency_cm-1": 618, "symmetry": "Ag", "relative_intensity": null, "raman_active": true, "kinetic_energy": "O 98%", "motion": "stretches Tm–O"}, {"frequency_cm-1": 625, "symmetry": "B2g", "relative_intensity": null, "raman_active": true, "kinetic_energy": "O 96%", "motion": "stretches Tm–O"}]}, "structure": {"cell": {"a": 9.966, "b": 3.344, "c": 11.744}, "sites": [["Sr", "4c", 0.2467, 0.25, 0.1504], ["Tm", "4c", 0.0745, 0.25, 0.388], ["Tm", "4c", 0.0781, 0.25, 0.8907], ["O", "4c", 0.0747, 0.25, 0.5764], ["O", "4c", 0.2898, 0.25, 0.8296], ["O", "4c", 0.3773, 0.25, 0.5201], ["O", "4c", 0.4827, 0.25, 0.2834]], "relaxed_in": "r²SCAN", "starting_structure": "a measured one from the Crystallography Open Database"}, "ground_state": {"method": "r²SCAN", "program": "our DFT code", "energy_above_hull_meV_per_atom": 0, "magnetic_order_without_4f_moments": "none"}, "notes_on_the_results": {"notes": ["The Born charges, as means over directions and each element's atoms, are 2.47 for Sr, 3.70 for Tm and −2.47 for O. A line's dipole needn't follow from the mean Born charges, since their principal values run from −3.13 to −1.81 for O."]}, "run_times": {"this_property": ["Our DFT code, r²SCAN DFPT Γ-point phonons, permittivity and Born charges with their ground state (28 atoms, 24 k-points, 160-point k-mesh for the field's response in a reduced basis): 11 min on 16 vCPUs (AMD EPYC)."]}}